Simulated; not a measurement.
{"material": "amorphous Ga₂Zn₂O₅ on 4H-SiC", "family": "amorphous insulators on GaN and silicon carbide", "design": {"channel": "4H-SiC", "host": "Zn", "guest": "Ga", "share": 0.5, "nitrogen": 0}, "what": "one cell of amorphous Ga₂Zn₂O₅", "formula": "Ga30Zn30O75", "method": "Quenched from the melt with the learned potential PET-MAD, which also gave the vibrations, and relaxed with its cell in r²SCAN (our DFT code). The gap with vibrations is from one snapshot, so its difference from the gap at rest is noisy. A gap is at Γ. It passes over one filled level for every 20 anions, and up to as many empty ones that are spread over fewer than ten atoms. The optical permittivity is from r²SCAN in VASP.", "check_against_measurements": {"summary": "Barriers for holes were compared with 18 photoemission values from three groups, mostly of simple oxides on GaN. A change of insulator within one group's values was 0.63 eV off, against 1.03 eV for predicting no change, but among the metal oxides alone it was hardly better than predicting no change. Barriers for electrons failed the same check (1.6 eV off, no better than no change), and oxynitrides, the interface's own dipole and the other properties are unchecked.", "properties": {"barrier for holes": {"bar": "missed, with an error in a change of 0.63 eV, where 0.5 was allowed and predicting no change gives 1.03", "least_change_taken_as_resolved": "0.65 eV"}}, "failed": {"barrier for electrons": "an error in a change of 1.63 eV, against a bar of 0.50 and 1.60 for predicting no change"}}, "known_limit": "Against 12 measured cases on GaN and SiC, ten of this method's conduction edges were within about 0.8 eV, as often high as low. MgO's was about 3 eV too low, and that of an oxide of Al and Ti 1.5 eV too high. So a change in the barrier for electrons between insulators was no better than predicting none.", "caveats": ["By our own rule, a cell is partly crystallised if its cations' strongest Bragg peak is over half a perfect crystal's. Glassy ones have 0.15 to 0.4 of it, and some lie between.", "The hybrid's gaps of these glasses can miss those of real films by about 2 eV either way. Silica's is 9.9 eV against a measured 8.9 (Afanas'ev and Stesmans, 2000), and MgO's barriers on GaN are 2.3 eV for holes and 0.1 for electrons, against a measured 1.2 and 2.8 (Supardan and colleagues, 2019)."], "quench_ps": 15.3, "partly_crystallised": false, "density_g_cm3": 5.167, "optical_permittivity_zz": 3.742, "gap_ev": {"r2scan": 1.855, "hse06": 3.064, "dielectric_dependent_pbe0": 3.962, "dielectric_dependent_pbe0_with_vibrations": 3.823}, "cations": {"Ga": {"anions_around": 4.133, "median_bond_angstrom": 1.854}, "Zn": {"anions_around": 4.133, "median_bond_angstrom": 1.998}}, "largest_force_left_ev_angstrom": 0.026, "structure_from_learned_potential": {"lattice_angstrom": [[11.924, 0.0, 0.0], [0.0, 11.924, 0.0], [0.0, 0.0, 11.924]], "sites_fractional": [["Zn", 0.7907, 0.1165, 0.3313], ["O", 0.983, 0.9786, 0.0586], ["O", 0.3518, 0.8465, 0.5723], ["Zn", 0.1219, 0.8486, 0.1763], ["Ga", 0.6541, 0.2112, 0.7248], ["O", 0.2063, 0.0246, 0.6019], ["O", 0.8538, 0.3926, 0.0273], ["O", 0.9507, 0.6002, 0.9708], ["O", 0.431, 0.7251, 0.3235], ["O", 0.4519, 0.2068, 0.966], ["Zn", 0.3681, 0.9608, 0.1029], ["O", 0.2712, 0.5232, 0.3492], ["Zn", 0.6412, 0.7712, 0.0784], ["Ga", 0.8357, 0.9848, 0.1037], ["Ga", 0.7118, 0.8628, 0.3287], ["O", 0.4033, 0.504, 0.5789], ["Zn", 0.8236, 0.3028, 0.5215], ["Zn", 0.0899, 0.8675, 0.8576], ["Zn", 0.2417, 0.3305, 0.9653], ["O", 0.4914, 0.0315, 0.614], ["Zn", 0.0206, 0.2329, 0.3157], ["Zn", 0.2218, 0.3948, 0.2443], ["O", 0.8796, 0.2172, 0.4028], ["O", 0.4953, 0.839, 0.0592], ["Zn", 0.1047, 0.6536, 0.6824], ["Ga", 0.2017, 0.8696, 0.6088], ["O", 0.4962, 0.4989, 0.9411], ["Ga", 0.0954, 0.0815, 0.0853], ["Zn", 0.5021, 0.0378, 0.3072], ["O", 0.7863, 0.2595, 0.7979], ["Ga", 0.3017, 0.657, 0.2727], ["O", 0.2137, 0.563, 0.9112], ["O", 0.1843, 0.4158, 0.5937], ["O", 0.5851, 0.9237, 0.3981], ["O", 0.9148, 0.4036, 0.6143], ["Ga", 0.0255, 0.1451, 0.7892], ["O", 0.0356, 0.5241, 0.7663], ["Zn", 0.9738, 0.7626, 0.0234], ["O", 0.2004, 0.1632, 0.9973], ["O", 0.9417, 0.18, 0.9179], ["O", 0.5156, 0.9053, 0.8053], ["Ga", 0.1211, 0.7245, 0.4259], ["O", 0.5912, 0.5868, 0.4239], ["O", 0.1994, 0.7694, 0.3017], ["O", 0.4757, 0.3241, 0.4135], ["O", 0.6357, 0.3372, 0.9795], ["O", 0.5523, 0.3274, 0.7343], ["O", 0.6923, 0.3892, 0.2908], ["Zn", 0.61, 0.0557, 0.5083], ["Ga", 0.2664, 0.5167, 0.5072], ["Zn", 0.2294, 0.0699, 0.3127], ["O", 0.9626, 0.0942, 0.652], ["O", 0.7976, 0.8886, 0.6033], ["Zn", 0.4584, 0.8213, 0.4463], ["Ga", 0.2506, 0.0738, 0.881], ["Ga", 0.8354, 0.5495, 0.063], ["O", 0.7254, 0.7333, 0.8126], ["Ga", 0.7628, 0.371, 0.9016], ["Ga", 0.5582, 0.644, 0.2851], ["Zn", 0.5199, 0.6169, 0.5772], ["O", 0.7207, 0.1297, 0.6085], ["O", 0.1129, 0.025, 0.8336], ["O", 0.769, 0.865, 0.0258], ["Zn", 0.2714, 0.3096, 0.7022], ["O", 0.342, 0.1251, 0.7676], ["O", 0.1439, 0.7972, 0.0084], ["O", 0.5313, 0.5395, 0.1804], ["Ga", 0.3459, 0.0879, 0.6098], ["Ga", 0.0712, 0.5143, 0.9177], ["O", 0.008, 0.1947, 0.149], ["O", 0.078, 0.852, 0.5076], ["O", 0.0048, 0.6389, 0.3811], ["Ga", 0.6932, 0.4752, 0.419], ["Ga", 0.7992, 0.8551, 0.875], ["O", 0.5413, 0.5832, 0.7476], ["Ga", 0.7857, 0.1277, 0.9001], ["Ga", 0.0538, 0.3958, 0.6747], ["O", 0.5586, 0.7765, 0.584], ["O", 0.3448, 0.2395, 0.5695], ["O", 0.3124, 0.3795, 0.1051], ["O", 0.9419, 0.7932, 0.8635], ["O", 0.6636, 0.7487, 0.2376], ["O", 0.5416, 0.2751, 0.1743], ["Zn", 0.3843, 0.5502, 0.8251], ["Zn", 0.6206, 0.4158, 0.1314], ["O", 0.0681, 0.3808, 0.2825], ["Zn", 0.9197, 0.8081, 0.5329], ["O", 0.9438, 0.6727, 0.6324], ["Ga", 0.4757, 0.8811, 0.6622], ["Ga", 0.9018, 0.7046, 0.284], ["O", 0.3414, 0.9637, 0.942], ["Zn", 0.7088, 0.7539, 0.6474], ["Zn", 0.8822, 0.6401, 0.8002], ["Zn", 0.4878, 0.3622, 0.5735], ["O", 0.7, 0.6178, 0.0187], ["Ga", 0.9735, 0.287, 0.0319], ["O", 0.3391, 0.3765, 0.8345], ["O", 0.2783, 0.2381, 0.2814], ["Ga", 0.4908, 0.3416, 0.8919], ["Ga", 0.5883, 0.2816, 0.3195], ["O", 0.3042, 0.6345, 0.1219], ["Ga", 0.2509, 0.6896, 0.9873], ["Zn", 0.0669, 0.0728, 0.5294], ["Ga", 0.825, 0.0243, 0.6636], ["O", 0.7324, 0.5977, 0.6053], ["O", 0.9689, 0.7917, 0.1795], ["O", 0.2042, 0.9924, 0.1684], ["O", 0.6312, 0.1169, 0.8439], ["Ga", 0.4393, 0.8384, 0.9182], ["O", 0.8292, 0.7872, 0.3938], ["Zn", 0.4066, 0.5112, 0.0827], ["O", 0.3679, 0.7096, 0.8862], ["Ga", 0.6303, 0.5942, 0.8783], ["O", 0.3696, 0.0705, 0.4086], ["O", 0.6295, 0.1403, 0.3672], ["O", 0.1079, 0.268, 0.7444], ["O", 0.8451, 0.493, 0.4279], ["O", 0.1641, 0.7935, 0.7353], ["Zn", 0.5913, 0.1668, 0.0577], ["O", 0.4582, 0.075, 0.1616], ["O", 0.7813, 0.9812, 0.2505], ["O", 0.7494, 0.1089, 0.0496], ["Ga", 0.8745, 0.551, 0.5662], ["O", 0.0904, 0.1035, 0.381], ["O", 0.8222, 0.9981, 0.8179], ["Ga", 0.3566, 0.2283, 0.4118], ["Zn", 0.4772, 0.075, 0.8534], ["Zn", 0.6616, 0.4714, 0.6839], ["O", 0.671, 0.375, 0.5438], ["O", 0.863, 0.573, 0.2096], ["Zn", 0.384, 0.2305, 0.1384], ["Zn", 0.9621, 0.485, 0.3172], ["O", 0.7548, 0.5032, 0.8234], ["O", 0.085, 0.377, 0.98], ["O", 0.1946, 0.6509, 0.541]]}, "structure_after_r2scan": {"lattice_angstrom": [[11.914, 0.02, 0.22], [0.02, 11.996, -0.018], [0.22, -0.018, 11.818]], "sites_fractional": [["Zn", 0.7947, 0.1147, 0.3335], ["O", 0.9833, 0.9772, 0.0643], ["O", 0.3514, 0.8474, 0.5736], ["Zn", 0.1199, 0.8488, 0.1776], ["Ga", 0.6547, 0.2102, 0.7285], ["O", 0.2035, 0.0248, 0.6014], ["O", 0.8508, 0.3926, 0.0259], ["O", 0.952, 0.5991, 0.9741], ["O", 0.4271, 0.7266, 0.3225], ["O", 0.4469, 0.2101, 0.9685], ["Zn", 0.3676, 0.9605, 0.1049], ["O", 0.2761, 0.5235, 0.3494], ["Zn", 0.6392, 0.7711, 0.0794], ["Ga", 0.8331, 0.9851, 0.1039], ["Ga", 0.7116, 0.8607, 0.3308], ["O", 0.4023, 0.5056, 0.5867], ["Zn", 0.8343, 0.3218, 0.5098], ["Zn", 0.0862, 0.87, 0.861], ["Zn", 0.2416, 0.3269, 0.9697], ["O", 0.4871, 0.0314, 0.6131], ["Zn", 0.0252, 0.2317, 0.3173], ["Zn", 0.2267, 0.3964, 0.2483], ["O", 0.8816, 0.2142, 0.405], ["O", 0.4936, 0.8366, 0.0584], ["Zn", 0.1083, 0.6551, 0.6893], ["Ga", 0.1998, 0.8712, 0.6088], ["O", 0.4958, 0.5004, 0.9352], ["Ga", 0.0917, 0.0811, 0.0929], ["Zn", 0.5087, 0.0396, 0.3037], ["O", 0.7871, 0.2578, 0.7962], ["Ga", 0.3007, 0.6572, 0.2708], ["O", 0.2133, 0.5672, 0.905], ["O", 0.1873, 0.4154, 0.5917], ["O", 0.5834, 0.9254, 0.3978], ["O", 0.9223, 0.4182, 0.6055], ["Ga", 0.0262, 0.1441, 0.7874], ["O", 0.0368, 0.5239, 0.7685], ["Zn", 0.973, 0.7585, 0.0259], ["O", 0.1972, 0.1623, 0.0028], ["O", 0.9395, 0.1808, 0.918], ["O", 0.5178, 0.9073, 0.8025], ["Ga", 0.1155, 0.7191, 0.4316], ["O", 0.5871, 0.5865, 0.4228], ["O", 0.1892, 0.7604, 0.3009], ["O", 0.4776, 0.324, 0.4196], ["O", 0.6331, 0.3393, 0.9767], ["O", 0.5482, 0.3197, 0.7349], ["O", 0.6898, 0.3924, 0.2853], ["Zn", 0.6091, 0.0579, 0.5081], ["Ga", 0.2711, 0.5174, 0.5086], ["Zn", 0.2358, 0.0704, 0.3133], ["O", 0.9618, 0.0913, 0.654], ["O", 0.7948, 0.8899, 0.6064], ["Zn", 0.4567, 0.8236, 0.4443], ["Ga", 0.2478, 0.0705, 0.8864], ["Ga", 0.8313, 0.549, 0.0621], ["O", 0.7246, 0.7323, 0.8117], ["Ga", 0.7635, 0.3716, 0.8988], ["Ga", 0.5549, 0.6434, 0.2843], ["Zn", 0.5175, 0.6188, 0.5788], ["O", 0.7157, 0.1234, 0.6123], ["O", 0.1116, 0.0259, 0.8359], ["O", 0.769, 0.8642, 0.0286], ["Zn", 0.2692, 0.3139, 0.7036], ["O", 0.3404, 0.1217, 0.7717], ["O", 0.1424, 0.7976, 0.0084], ["O", 0.5263, 0.54, 0.1796], ["Ga", 0.342, 0.0879, 0.6139], ["Ga", 0.0728, 0.513, 0.919], ["O", 0.0004, 0.1959, 0.1514], ["O", 0.0785, 0.8519, 0.5086], ["O", 0.9913, 0.633, 0.4011], ["Ga", 0.6918, 0.478, 0.4159], ["Ga", 0.7986, 0.8524, 0.8751], ["O", 0.5531, 0.5798, 0.7407], ["Ga", 0.7854, 0.1275, 0.9022], ["Ga", 0.0538, 0.3982, 0.6725], ["O", 0.5583, 0.7762, 0.5818], ["O", 0.3405, 0.2367, 0.5728], ["O", 0.3138, 0.3814, 0.1047], ["O", 0.9412, 0.7907, 0.8656], ["O", 0.6634, 0.7472, 0.2392], ["O", 0.5408, 0.2728, 0.1769], ["Zn", 0.3853, 0.5487, 0.8195], ["Zn", 0.6145, 0.4143, 0.1295], ["O", 0.0723, 0.3803, 0.2873], ["Zn", 0.9196, 0.8124, 0.5384], ["O", 0.9507, 0.6761, 0.6342], ["Ga", 0.4752, 0.8825, 0.6604], ["Ga", 0.8995, 0.7006, 0.2903], ["O", 0.3407, 0.9619, 0.9441], ["Zn", 0.7074, 0.752, 0.6439], ["Zn", 0.8863, 0.6386, 0.7943], ["Zn", 0.4926, 0.3649, 0.5801], ["O", 0.6987, 0.6167, 0.0179], ["Ga", 0.971, 0.2859, 0.0312], ["O", 0.3375, 0.3772, 0.8349], ["O", 0.2816, 0.2406, 0.2856], ["Ga", 0.4885, 0.3417, 0.8901], ["Ga", 0.5906, 0.2818, 0.3204], ["O", 0.3022, 0.6366, 0.1182], ["Ga", 0.2506, 0.6913, 0.983], ["Zn", 0.0659, 0.0708, 0.5276], ["Ga", 0.8226, 0.0246, 0.6658], ["O", 0.7478, 0.6051, 0.5856], ["O", 0.9712, 0.7836, 0.1844], ["O", 0.2021, 0.9914, 0.1711], ["O", 0.6301, 0.1187, 0.8531], ["Ga", 0.441, 0.838, 0.9168], ["O", 0.8259, 0.7866, 0.3988], ["Zn", 0.4055, 0.5142, 0.0789], ["O", 0.3721, 0.7099, 0.881], ["Ga", 0.6326, 0.5933, 0.8757], ["O", 0.3722, 0.0722, 0.4055], ["O", 0.6319, 0.1415, 0.3664], ["O", 0.1041, 0.2697, 0.742], ["O", 0.8448, 0.4763, 0.4197], ["O", 0.1651, 0.7953, 0.7377], ["Zn", 0.5884, 0.1651, 0.0548], ["O", 0.4612, 0.0722, 0.1585], ["O", 0.7839, 0.9788, 0.2547], ["O", 0.7482, 0.1086, 0.0537], ["Ga", 0.8941, 0.5643, 0.5402], ["O", 0.091, 0.0997, 0.3774], ["O", 0.821, 0.9965, 0.8211], ["Ga", 0.3588, 0.2289, 0.4156], ["Zn", 0.4758, 0.0748, 0.8532], ["Zn", 0.6823, 0.4819, 0.673], ["O", 0.6711, 0.38, 0.5435], ["O", 0.8605, 0.5733, 0.21], ["Zn", 0.3846, 0.2318, 0.1392], ["Zn", 0.954, 0.4741, 0.2965], ["O", 0.7597, 0.5034, 0.8191], ["O", 0.0848, 0.3775, 0.9839], ["O", 0.1955, 0.6498, 0.5416]]}, "run_times": ["r²SCAN and HSE06 on the channel's crystal in our DFT code (8 atoms): 8 s on 16 vCPUs (Intel Xeon).", "melt, quench and vibrations of the glass with PET-MAD, 6 runs (135 atoms): 3,164 to 4,138 s each on 4 vCPUs (AMD EPYC).", "r²SCAN relaxation of the glass in our DFT code, 6 runs (135 atoms): 243 to 547 s each on 16 vCPUs (AMD EPYC, Intel Xeon).", "levels of the glass in our DFT code, once with HSE06 and twice with dielectric-dependent PBE0, 6 runs (135 atoms): 527 to 1,126 s each on 16 vCPUs (AMD EPYC, Intel Xeon).", "melt and quench of the insulator on the channel with PET-MAD, 10 runs (306 atoms): 838 to 2,071 s each on 16 vCPUs (AMD EPYC, Intel Xeon).", "r²SCAN relaxation of the stack in our DFT code, 10 runs (402 atoms): 218 to 411 s each on 16 vCPUs (AMD EPYC, Intel Xeon)."]}